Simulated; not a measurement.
{"formula": "Fe5Ni6Rh", "space_group": "Cmmm", "property": "magnetic ground state among collinear orders", "method": {"name": "r²SCAN", "program": "dft", "known_error": "On metals of V to Ni other than oxides and halides in our tests, it told rightly whether a magnet has a net moment or is an antiferromagnet in 82 of 96, made strong magnets' net moments 14% too large on average, and gave moments to 13 of 22 that have no magnetic order. Its competing phases and elements may have used any of our builds. Put on one zero, their energies agreed within 0.13 meV per atom in nine of ten, but about one magnetic run in fifty ended in another state."}, "notes": ["The moments are spins alone, and a site's is that within a sphere whose radius is about 0.4 of its atom's shortest bond.", "A label such as Fe1 counts that element's sites, in the structure's order.", "Moments that are too large can reverse the polarisation's sign, as they do in iron.", "r²SCAN puts the magnetic metals Cr, Fe and Co too low in energy beside many of their compounds, so one that has been made can seem unstable, most of all where that element is among its competing phases.", "In our tests r²SCAN made most magnetic metals' net moments too large, a few by over half. A weak moment can be several times too large, and even a large one may not be real."], "caution": "Some of these results are doubtful; see the notes after them.", "values": {"magnetic_order": "ferromagnetic", "kind_of_order_is_decided_in_this_method": true, "net_moment_μB_per_formula_unit": 19.82, "magnetisation_T": 1.68, "site_moments_μB": {"Fe1": 2.98, "Fe2": 2.98, "Fe3": 3.13, "Ni1": 0.81, "Ni2": 0.8, "Rh": 0.83}, "spin_polarisation_at_fermi_level_percent": -45, "list_of_orders": [{"order": "parallel spins", "energy_meV_per_magnetic_atom": 0}, {"order": "spins opposed in none of the Fe2–Fe2 pairs at 2.52 Å, none of the Fe1–Fe2 pairs at 2.54 Å, none of the Fe3–Fe3 pairs at 2.55 Å and half of the Fe2–Fe3 pairs at 3.57 Å", "energy_meV_per_magnetic_atom": 61}, {"order": "spins opposed in none of the Fe2–Fe2 pairs at 2.52 Å, none of the Fe1–Fe2 pairs at 2.54 Å, all of the Fe3–Fe3 pairs at 2.55 Å and half of the Fe2–Fe3 pairs at 3.57 Å", "energy_meV_per_magnetic_atom": 92}, {"order": "spins opposed in all of the Fe2–Fe2 pairs at 2.52 Å, none of the Fe1–Fe2 pairs at 2.54 Å, none of the Fe3–Fe3 pairs at 2.55 Å and half of the Fe2–Fe3 pairs at 3.57 Å", "energy_meV_per_magnetic_atom": 127}]}, "structure": {"cell": {"a": 3.562, "b": 10.769, "c": 7.149}, "sites": [["Fe", "2a", 0, 0, 0], ["Fe", "4i", 0, 0.3325, 0], ["Fe", "4j", 0, 0.3345, 0.5], ["Ni", "4l", 0, 0.5, 0.2437], ["Ni", "8n", 0, 0.1674, 0.249], ["Rh", "2d", 0, 0, 0.5]], "relaxed_in": "r²SCAN", "starting_structure": "a calculated one from the Alexandria database"}, "ground_state": {"method": "r²SCAN", "program": "dft", "energy_above_hull_meV_per_atom": 31}, "notes_on_the_results": {"notes": ["By their coarse meshes of k-points, the list's energies can be several meV off.", "The polarisation is averaged over about 0.1 eV, and is negative since it favours the minority spin.", "This is the lowest state found from 29 collinear starts. The list's distances and energies, per Fe or Ni atom, are from rougher runs with fewer k-points, on the structure relaxed from parallel spins. With the two compared states relaxed and with the full k-points, the best other state lies 60 meV per Fe or Ni atom higher. The list leaves out further states, from +107 up.", "The ground state leaves out spin–orbit coupling, which is strong on Rh, and can change or remove the moments, and with them the order and any gap."]}}